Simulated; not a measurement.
{"formula": "Ta4GaC2As", "space_group": "P-6m2", "property": "orbital make-up of the electronic states", "method": {"name": "r²SCAN, with Löwdin's projections of the states", "program": "our DFT code", "known_error": "In our tests on 61 crystals, our DFT code and VASP agreed within 0.05 eV on a centre and 1 point on a share nine times in ten, but another choice of orbitals often changes a share by 10 to 60% of itself, and typically moves a centre by 0.1 eV, or by 0.3 for an early metal's d and 0.7 for a metal's p."}, "notes": ["Our DFT code projects the states on free atoms' orbitals, made orthogonal by Löwdin's method, and our own script averages over energy, so counts and shares are approximate.", "A shell's centre is the mean energy of the middle 80% of its filled states, over all its element's atoms, and its marks are the means around their 10% and 90% points. Its count includes its share of the bonds, so a formally empty shell has one too.", "Energies are from the Fermi level, and states are counted down to −17 eV. A shell may have gaps between its marks, so its centre is a mean and needn't be a level. Weight in a distant band can pull a mark far out, and the centre too.", "Densities of states are of both spins, and are converged to about 5%, except beside narrow peaks and in dips. Those at the Fermi level are averaged over about 0.1 eV, so beside a steep edge they take in its tail.", "The rest of the states lies in shells that aren't named, such as most elements' outer s, or in no orbital, as between the atoms. Most metals' empty p shells aren't projected on, so their neighbours' counts and shares take in part of that weight.", "These states are calculated without spin–orbit coupling, which would split Ta 5d."], "values": {"filled_shells": {"Ta 5d": {"electrons_per_atom": 3.9, "centre_eV": -3.9, "lower_mark_eV": null, "upper_mark_eV": -0.8}, "Ga 4s": {"electrons_per_atom": 1.2, "centre_eV": -6.85, "lower_mark_eV": -9.2, "upper_mark_eV": -4.0}, "Ga 4p": {"electrons_per_atom": 2.2, "centre_eV": -3.25, "lower_mark_eV": -7.7, "upper_mark_eV": -1.3}, "C 2p": {"electrons_per_atom": 3.3, "centre_eV": -5.36, "lower_mark_eV": -7.2, "upper_mark_eV": -3.7}, "As 4s": {"electrons_per_atom": 1.5, "centre_eV": -12.43, "lower_mark_eV": -14.0, "upper_mark_eV": -8.5}, "As 4p": {"electrons_per_atom": 3.6, "centre_eV": -4.56, "lower_mark_eV": -7.4, "upper_mark_eV": -1.7}}, "states_at_the_fermi_level_per_eV_per_atom": 0.28, "mean_states_per_eV_per_atom_in_ranges_from_the_fermi_level": {"−1.5 to 0 eV": 0.28, "−0.3 to 0 eV": 0.28, "0 to 0.3 eV": 0.33, "0 to 1.5 eV": 0.42}, "shares_at_the_fermi_level_percent": {"Ta 5d": 77, "Ga 4p": 7, "C 2p": 6, "As 4p": 5, "As 4s": 1, "Ga 4s": 1, "the rest": 4}, "states_at_the_fermi_level_per_eV_per_atom_of_its_element": {"Ta 5d": 0.43, "Ga 4s": 0.018, "Ga 4p": 0.16, "C 2p": 0.066, "As 4s": 0.021, "As 4p": 0.1}}, "structure": {"cell": {"a": 3.241, "c": 12.495}, "sites": [["Ta", "2g", 0, 0, 0.3508], ["Ta", "2h", "1/3", "2/3", 0.1656], ["Ga", "1a", 0, 0, 0], ["C", "2i", "2/3", "1/3", 0.2568], ["As", "1d", "1/3", "2/3", 0.5]], "relaxed_in": "r²SCAN", "starting_structure": "a calculated one from the Open Quantum Materials Database"}, "ground_state": {"method": "r²SCAN", "program": "our DFT code", "energy_above_hull_meV_per_atom": 38, "magnetic_order": "none"}, "notes_on_the_results": {"notes": ["Part of Ta 5d lies far down, among the s bands, which pull its lower mark down to −9.3 eV, so that isn't given as a value.", "Within 1.5 eV of the Fermi level the density of states, per eV and atom and averaged over about 0.1 eV, is highest (0.51) at +1.20 eV. Within 1.5 eV of the Fermi level it is lowest (0.19) at −0.95 eV."]}, "run_times": {"this_property": ["Our DFT code, r²SCAN single point with density of states (8 atoms, 507 k-points, 3,174-point k-mesh for the density of states): 58 s on 4 vCPUs (AMD EPYC)."]}}